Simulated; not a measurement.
{"material": "amorphous As₂₉Ge₁₀In₉Se₅₂", "family": "infrared chalcogenide glasses", "design": {"base": "Se", "second": "In", "second_percent": 9, "third": "Ge", "third_percent": 10, "fourth": "As", "fourth_percent": 29}, "nominal_atomic_percent": {"As": 29.0, "Ge": 10.0, "In": 9.0, "Se": 52.0}, "method": "One cell of this glass, which learned potentials quenched from the melt and DFT then relaxed. One cell's values scatter about the glass's. The melts were cooled under a load, which was chosen to bring six trial glasses near their measured densities. So fast a quench leaves more disorder than a real glass has, and the composition may really crystallise or unmix. VASP then calculated the cells in r²SCAN+rVV10 at one k-point, without spin. A cell counts as relaxed if no force is over 0.15 eV/Å. A learned potential proposes how the ions follow a strain or a field, and directions in which it slides are pinned. That can leave one cell's modulus a fifth too high. The moduli are Voigt's averages, an upper bound. Neighbours are counted within 0.4 Å of the sum of their covalent radii but not across four-membered rings, and their means are over the atoms. The mean bond length averages each kind of bond's median. The formation energy is from the elements' crystals and molecules, whose runs had their own cutoff and k-meshes, with no correction. The electrons' responses are plain r²SCAN's. The spectrum is of independent electrons on a finer mesh, with the empty bands raised by HSE06's shift. Tauc's line is fitted where α is 100,000 to 400,000 per cm. The index is at 1550 nm, from that spectrum alone. The index leaves out the defects' absorption, below the Tauc gap or under 0.25 eV in r²SCAN. A nearly gapless cell's index can be a fifth from the others'.", "check_against_measurements": {"summary": "Against measurements on chalcogenide films and glasses, this method's mean error, and its root-mean-square error in a change, were: density 3% low and 4% (32 cases, and 1 with no value); Young's modulus 14% low and 20% (32 cases); index 7% high and 11% (18 cases); dielectric constant κ 4% high and 24% (8 cases, and 2 with no value); Tauc gap 22% low and 29% (27 cases). Over amorphous materials of all sorts, they were 1% high and 2% for 50 bond lengths, and 1% high and 13% for 53 coordination numbers. Between like materials the Tauc gap did no better than predicting no change. There were too few cases to judge dielectric constant κ. No formation energy or thermal conductivity was compared.", "properties": {"density": {"bar": "met", "least_change_taken_as_resolved": "10%"}, "Young's modulus": {"bar": "missed, with an error in a change of 20%, against a bar of 13% and 44% for predicting no change", "least_change_taken_as_resolved": "22%"}, "refractive index": {"bar": "missed, with an error in a change of 11%, against a bar of 3.5% and 22% for predicting no change", "least_change_taken_as_resolved": "13%"}, "mean bond length": {"bar": "missed, with an error in a change of 2.7% among films, against a bar of 2% and 22% for predicting no change", "least_change_taken_as_resolved": "4%"}, "mean coordination number": {"bar": "missed, with an error in a change of 13% (15% among films), against a bar of 10% and 69% for predicting no change", "least_change_taken_as_resolved": "17%"}}, "failed": {"Tauc gap, between like materials": "an error in a change of 29%, against a bar of 9% and 24% for predicting no change"}}, "atoms_in_the_cell": {"As": 29, "Ge": 10, "In": 9, "Se": 52}, "density_g_per_cm3": 4.672, "youngs_modulus_gpa": 21.412, "mean_coordination": 2.78, "mean_bond_length_angstrom": 2.493, "formation_energy_ev_per_atom": -0.152, "static_dielectric_constant": 13.338, "refractive_index": 2.966, "tauc_gap_ev": 1.243, "bulk_modulus_gpa": 16.131, "shear_modulus_gpa": 8.372, "electronic_dielectric_constant": 8.415, "hse06_gap_between_levels_at_gamma_ev": 1.025, "failures": [], "structure_from_the_learned_potential": {"cubic_cell_side_angstrom": 14.214, "positions_angstrom": {"As": [[3.937, 3.912, 9.976], [0.03, 9.903, 3.439], [11.166, 11.809, 8.658], [5.561, 11.775, 13.67], [1.777, 10.031, 10.397], [2.209, 6.51, 11.62], [2.351, 5.745, 14.014], [0.118, 3.759, 12.931], [10.794, 0.714, 9.789], [6.423, 1.159, 3.15], [7.895, 4.237, 2.601], [9.711, 1.614, 2.291], [4.35, 1.709, 4.437], [5.395, 10.049, 1.912], [11.461, 6.516, 12.123], [8.321, 2.359, 4.191], [12.734, 3.758, 5.481], [2.787, 9.404, 13.942], [10.612, 6.854, 1.426], [9.136, 13.138, 9.312], [9.341, 6.776, 13.498], [7.361, 11.931, 11.9], [12.394, 5.317, 0.503], [11.742, 6.882, 5.303], [9.829, 2.031, 7.926], [0.99, 8.541, 12.388], [2.056, 11.125, 2.559], [8.592, 13.594, 1.923], [13.624, 1.406, 12.264]], "Ge": [[1.865, 13.813, 5.172], [3.751, 4.958, 6.041], [0.958, 2.487, 7.544], [7.934, 3.104, 9.079], [7.16, 11.502, 4.115], [9.75, 9.209, 6.944], [13.721, 7.551, 0.287], [7.792, 4.333, 11.36], [1.18, 10.583, 7.05], [10.629, 13.776, 13.304]], "In": [[4.566, 6.297, 2.687], [10.809, 10.17, 12.74], [5.609, 0.854, 11.98], [5.619, 5.754, 9.079], [9.225, 6.831, 9.194], [5.454, 2.186, 8.665], [13.029, 1.842, 1.578], [2.835, 13.141, 9.276], [6.294, 8.496, 5.555]], "Se": [[8.22, 14.085, 12.779], [6.138, 2.915, 1.521], [4.346, 13.846, 13.796], [7.052, 6.633, 11.099], [4.374, 10.232, 12.265], [11.437, 1.873, 13.37], [8.968, 12.985, 4.181], [10.715, 5.084, 10.392], [4.481, 7.087, 7.062], [7.705, 9.818, 2.502], [0.81, 7.903, 2.305], [11.702, 8.558, 10.925], [8.821, 4.436, 13.545], [4.643, 6.31, 0.116], [1.089, 8.906, 5.383], [0.399, 0.489, 0.014], [2.233, 4.586, 7.855], [12.954, 3.178, 7.906], [8.404, 9.27, 8.866], [11.835, 12.415, 11.847], [3.385, 11.142, 7.675], [6.682, 5.719, 4.011], [8.254, 10.068, 13.072], [1.299, 12.214, 11.15], [13.505, 4.306, 2.351], [1.57, 1.212, 9.371], [10.777, 11.251, 6.349], [2.681, 5.042, 3.989], [5.391, 13.932, 9.601], [11.728, 9.007, 0.848], [10.674, 12.6, 1.099], [8.79, 7.896, 5.24], [5.523, 3.452, 12.048], [0.356, 5.116, 10.929], [5.194, 12.192, 2.965], [1.642, 13.513, 2.834], [5.429, 3.147, 6.075], [10.558, 4.792, 5.453], [1.069, 1.848, 5.252], [1.334, 11.269, 0.271], [11.514, 7.702, 7.594], [2.39, 3.385, 13.576], [0.142, 12.553, 6.211], [7.808, 5.089, 7.682], [8.495, 0.108, 7.316], [14.193, 9.614, 8.86], [13.873, 5.881, 5.7], [11.622, 0.977, 3.568], [12.365, 13.873, 8.317], [6.669, 10.958, 6.329], [4.341, 8.719, 3.756], [4.157, 13.946, 5.853]]}}, "structure_relaxed_by_dft": {"cubic_cell_side_angstrom": 14.19, "positions_angstrom": {"As": [[3.86, 4.037, 9.77], [14.039, 9.859, 3.396], [11.222, 11.761, 8.765], [5.565, 11.774, 13.692], [1.828, 10.032, 10.341], [2.15, 6.644, 11.54], [2.305, 5.819, 13.924], [14.172, 3.992, 12.881], [10.78, 0.699, 9.941], [6.488, 1.153, 3.179], [8.028, 4.246, 2.655], [9.782, 1.563, 2.376], [4.398, 1.72, 4.446], [5.141, 10.031, 1.874], [11.621, 6.317, 12.183], [8.377, 2.336, 4.271], [12.737, 3.666, 5.343], [2.652, 9.442, 13.85], [10.375, 6.755, 1.63], [9.144, 13.096, 9.34], [9.431, 6.655, 13.516], [7.356, 11.917, 11.896], [12.028, 5.108, 0.838], [11.888, 6.911, 5.283], [9.893, 2.044, 8.069], [0.864, 8.678, 12.245], [1.868, 11.133, 2.538], [8.523, 13.59, 1.917], [13.506, 1.579, 12.242]], "Ge": [[1.847, 13.825, 5.187], [3.807, 5.013, 5.959], [0.958, 2.539, 7.576], [7.958, 3.173, 9.145], [7.004, 11.444, 4.112], [9.945, 9.177, 6.918], [13.516, 7.263, 0.301], [7.626, 4.349, 11.424], [1.132, 10.596, 7.011], [10.605, 13.659, 13.327]], "In": [[4.484, 6.302, 2.568], [10.788, 10.032, 12.817], [5.497, 0.884, 11.97], [5.655, 5.845, 8.958], [9.325, 6.879, 9.394], [5.467, 2.222, 8.665], [13.113, 1.659, 1.597], [2.799, 13.13, 9.22], [6.597, 8.319, 5.061]], "Se": [[8.241, 14.088, 12.786], [6.293, 2.949, 1.558], [4.405, 13.89, 13.908], [7.03, 6.689, 11.09], [4.308, 10.315, 12.25], [11.36, 1.797, 13.498], [8.829, 12.905, 4.184], [10.712, 4.916, 10.491], [4.652, 7.126, 6.825], [7.486, 9.726, 2.468], [0.709, 7.91, 2.281], [11.523, 8.374, 10.927], [8.694, 4.378, 13.579], [4.637, 6.337, 0.002], [0.901, 8.906, 5.363], [0.456, 0.477, 14.012], [2.265, 4.694, 7.799], [12.914, 3.167, 7.872], [8.424, 9.235, 8.708], [11.834, 12.291, 11.904], [3.361, 11.211, 7.511], [6.612, 5.713, 3.972], [8.203, 10.017, 13.024], [1.26, 12.227, 11.086], [13.623, 4.129, 2.367], [1.673, 1.318, 9.401], [10.95, 11.256, 6.424], [2.713, 4.933, 3.898], [5.382, 13.919, 9.617], [11.608, 8.89, 0.954], [10.559, 12.483, 1.155], [9.235, 8.184, 4.911], [5.403, 3.463, 12.076], [0.399, 5.181, 10.769], [5.012, 12.149, 3.01], [1.556, 13.558, 2.839], [5.472, 3.168, 6.066], [10.62, 4.859, 5.219], [1.213, 1.945, 5.267], [1.254, 11.343, 0.228], [11.596, 7.56, 7.621], [2.228, 3.444, 13.478], [0.097, 12.61, 6.215], [7.933, 5.138, 7.72], [8.584, 0.154, 7.333], [0.009, 9.576, 8.832], [13.965, 5.732, 5.541], [11.671, 0.775, 3.583], [12.416, 13.85, 8.493], [6.65, 10.69, 6.271], [4.231, 8.667, 3.743], [4.173, 13.932, 5.846]]}}, "run_times": ["melt and quench on a learned NEP in LAMMPS, and an anneal on PET-MAD-S 1.6, 6 runs (100 atoms): 841 to 880 s each on 4 vCPUs (AMD EPYC).", "r²SCAN+rVV10 relaxation in VASP, 6 runs (100 atoms): 454 to 1,321 s each on 16 vCPUs (AMD EPYC, Intel Xeon).", "r²SCAN response to a field in VASP, with no result: 120 s on 16 vCPUs (AMD EPYC).", "r²SCAN+rVV10 elastic constants in VASP, 5 runs (100 atoms): 554 to 837 s each on 16 vCPUs (AMD EPYC, Intel Xeon).", "HSE06 levels in VASP, 4 runs (100 atoms): 233 to 394 s each on 16 vCPUs (AMD EPYC).", "r²SCAN optical spectrum in VASP, 4 runs (100 atoms): 419 to 993 s each on 16 vCPUs (AMD EPYC).", "r²SCAN response to a field in VASP, 3 runs (100 atoms): 995 to 1,564 s each on 16 vCPUs (Intel Xeon).", "r²SCAN+rVV10 force constants in VASP, 3 runs (100 atoms): 438 to 940 s each on 16 vCPUs (AMD EPYC, Intel Xeon).", "r²SCAN+rVV10 elastic constants in VASP, with no result: 1,696 s on 16 vCPUs (AMD EPYC)."]}